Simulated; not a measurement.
{"formula": "FeAl2TeO8", "space_group": "Cmmm", "property": "electronic permittivity and Born charges", "method": {"name": "HSE06 perturbation theory, with the ions held, on the structure from r²SCAN+U (U = 2.5 eV on Fe), in its magnetic order and averaged over that order's domains", "program": "dft", "known_error": "In our tests of HSE06 on 15 magnetic insulators, beside four in which it gave no value or didn't finish, the electronic permittivity was typically 6% from the measured one, and no crystal's mean error was much over 10%, except in two compounds of Eu, whose values were 20 and 51% too high."}, "notes": ["The indices and the reflectance, at normal incidence, hold well below the gap and above the vibrations, and the polarisability is by Clausius and Mossotti's relation. A single permittivity is a mean over directions, and the single index and the reflectance follow from the mean electronic permittivity. The principal indices are listed lowest first, and the birefringence is their spread.", "Tensors have x along a and y in the plane of a and b, and a Born tensor is that of the atom at its site's listed position, with a row for each direction of the field. An element's sites are numbered in the structure's order.", "The structure's stability wasn't tested in HSE06.", "The values leave out spin–orbit coupling.", "The remaining notes are on the crystal's structure and ground state.", "In our tests on oxides, the gap in r²SCAN with a U missed measured ones by 0.5 eV on average, and was about as often too wide as too narrow.", "r²SCAN+U can choose the wrong magnetic order, or give one to a crystal that really has none."], "structure": {"cell": {"a": 6.142, "b": 6.376, "c": 5.813}, "sites": [["Fe", "2a", 0, 0, 0], ["Al", "4l", 0, 0.5, 0.2406], ["Te", "2d", 0, 0, 0.5], ["O", "4g", 0.3005, 0, 0], ["O", "4h", 0.3105, 0, 0.5], ["O", "8n", 0, 0.1952, 0.2476]], "relaxed_in": "r²SCAN+U (U = 2.5 eV on Fe)", "starting_structure": "a calculated one from the Alexandria database"}, "values": {"electronic_permittivity": 4.67, "refractive_index": 2.16, "principal_refractive_indices": [1.929, 2.257, 2.281], "birefringence": 0.352, "reflectance_below_the_gap": 0.135, "electronic_polarisability_Å3_per_formula_unit": 15.0, "electronic_permittivity_tensor": [[5.2, 0, 0], [0, 3.72, 0], [0, 0, 5.1]], "born_charges_e": [{"site": "Fe", "mean": 3.88, "tensor": [[5.08, 0, 0], [0, 2.17, 0], [0, 0, 4.38]]}, {"site": "Al", "mean": 3.69, "tensor": [[4.15, 0, 0], [0, 3.91, 0], [0, 0, 3.01]]}, {"site": "Te", "mean": 5.23, "tensor": [[5.08, 0, 0], [0, 3.29, 0], [0, 0, 7.33]]}, {"site": "O1", "mean": -2.34, "tensor": [[-4.32, 0, 0], [0, -1.18, 0], [0, 0, -1.52]]}, {"site": "O2", "mean": -2.19, "tensor": [[-2.81, 0, 0], [0, -1.43, 0], [0, 0, -2.33]]}, {"site": "O3", "mean": -1.86, "tensor": [[-1.05, 0, 0], [0, -2.02, -0.26], [0, -0.53, -2.51]]}]}, "ground_state": {"method": "r²SCAN+U", "program": "dft", "energy_above_hull_meV_per_atom": 90, "magnetic_order": "antiferromagnetic"}, "run_times": {"this_property": ["HSE06 single point (24 atoms, 24 k-points, spin-polarised): 2.3 min on 16 vCPUs (Intel Xeon).", "HSE06 DFPT permittivity and Born charges with their ground state (24 atoms, 24 k-points, further k-points of its own for the field's response, spin-polarised): 9.3 min on 32 vCPUs (AMD EPYC).", "Together these used 5.6 vCPU-hours."]}}